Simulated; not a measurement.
{"formula": "Nb4NiGe", "space_group": "P4/mcc", "property": "optical response and colour of a metal", "method": {"name": "r²SCAN", "program": "dft", "known_error": "In our tests on 21 metals, its reflectance near 633 nm missed the measured one by 4 percentage points in the median, but by 19 to 28 in copper, TiN and AuAl₂, and in an earlier test by 38 in VN."}, "notes": ["The spectrum is that of independent particles, without local fields or spin–orbit coupling. The free electrons' damping isn't calculated, but taken as 0.1 eV. The transitions between bands are smeared by 0.1 eV, and their lifetimes, which would smooth peaks and dips, are left out.", "A reflectance is a flat surface's at normal incidence, and the colour is that of its mirror reflection in daylight. They and ε are means over polarisations. The film is free-standing and has that mean ε, and the sunlight is AM1.5G. The sphere is far smaller than the wavelength, and a value for a range is a mean over photon energy.", "The lowest plasmon is taken as the first energy at which ε₁ rises through zero with an ε₂ under 2, or under 5 if that zero is sharp. The strongest peak of energy loss can lie far higher. Over 8 eV ε₁ often grazes zero, so the plasmon can be many eV wide, and another zero could have counted. Its energy hasn't been tested against measurement."], "structure": {"cell": {"a": 6.256, "c": 5.007}, "sites": [["Nb", "8m", 0.1486, 0.3339, 0], ["Ni", "2a", 0, 0, 0.25], ["Ge", "2c", 0.5, 0.5, 0.25]], "relaxed_in": "r²SCAN", "starting_structure": "a calculated one, made by putting other elements into a structure from the Materials Project or the Crystallography Open Database and relaxing it with the learned potential PET-OMat"}, "values": {"unscreened_plasma_energy_of_free_electrons_eV": 2.52, "least_unscreened_plasma_energy_over_polarisations_eV": 2.08, "polarisation_of_plasmon_and_onset": "along c", "lowest_plasmon_eV": 19.18, "interband_onset_eV": null, "reflectance_percent": {"450 nm": 53, "550 nm": 57, "633 nm": 60, "650 nm": 60}, "permittivity_at_633_nm": {"ε1": 0.18, "ε2": 30}, "interband_ε2": {"0.5 eV": 72, "0.75 eV": 50, "1 eV": 48, "1.25 eV": 42, "1.5 eV": 38, "2 eV": 29, "3 eV": 20, "5 eV": 10}, "colour_CIELAB": {"L*": 81, "a*": 0, "b*": 4, "C*": 4}, "sunlight_absorbed_by_an_opaque_piece_percent": 40, "daylight_through_a_10_nm_film_percent": 17, "width_of_hyperbolic_range_eV": 0.0, "absorption_of_a_small_sphere_in_water_um2_per_um3": {"400 to 700 nm": 11, "700 to 1350 nm": 3.4}, "mean_interband_ε2_from_800_to_2500_nm": 47}, "ground_state": {"method": "r²SCAN", "program": "dft", "energy_above_hull_meV_per_atom": 38, "magnetic_order": "none"}, "notes_on_the_results": {"notes": ["The free electrons' plasma energy is 2.52 eV (2.1 across c and 3.2 along c). The plasmon is given for light polarised along c, where the crystal conducts best. That polarisation's ε₁ first rises through zero at 0.58 eV, but with an ε₂ of 57 that is too damped to count as a plasmon. The lowest zero that is sharp, or has little loss, is the plasmon at 19.18 eV.", "For light polarised along c, the ε₂ of the transitions between bands is already over 1 at 0.3 eV, the lowest energy that is looked at, so no onset is given. A clear window, in which it stays under 1 just above the plasmon, is looked for only where the plasmon lies under 5 eV.", "At 633 nm, by axis, ε is −0.30 + 28i across c and 1.1 + 32i along c.", "The absorption of a small sphere of it in water has no strong, clear peak between 0.5 and 5 eV, but rises to 51 μm² per μm³ by 5 eV. The sphere's plasmon needs ε₁ near −3.5 and a small ε₂.", "From 2.61 eV to 3.22 eV, ε₁ is negative for one polarisation and positive for another, and that is the widest of several such stretches. But to count as hyperbolic it has to be larger in size than ε₂ in both, and no such range is 0.05 eV wide. Within that stretch it comes nearest at 2.80 eV, where ε is 2.7 + 18i across c and −2.7 + 19i along c."]}, "run_times": {"this_property": ["r²SCAN single point with independent-particle optics (12 atoms, 300 k-points, 150-point k-mesh for the optics, 195 bands, k·p interpolation between the k-points): 87 s on 4 vCPUs (AMD EPYC)."]}}